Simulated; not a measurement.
{"formula": "BaGe2F6", "space_group": "C2/c", "property": "Seebeck coefficient against doping and temperature", "of": {"carriers": "electrons"}, "method": {"name": "Boltzmann equation at a constant relaxation time, on r²SCAN's bands with spin–orbit coupling", "program": "The DFT code and BoltzTraP2 26.3.1", "known_error": "In our only tests with gaps over 1 eV in r²SCAN, on three oxides and TiCoSb, whose gaps reach 2.2 eV, it fell short of all 14 measured coefficients, typically by a third."}, "notes": ["BoltzTraP2 interpolated the bands from 232 k-points that symmetry leaves distinct, and misses further points near the edges by about 1 meV.", "Each mass is that of one parabolic band with as many electrons and the same conductivity or Seebeck coefficient.", "The values without an axis are for grains of all orientations side by side. In so low a symmetry the axes are the conductivity's principal ones, which are found anew at each doping and temperature.", "While one sign of carrier conducts, the coefficient depends on how the relaxation time changes with energy, and not on its length. The second set of values has scattering in proportion to the density of states, which in doped crystals missed measurements by more, nearly always falling short, and sometimes had the wrong sign.", "Doping only moves the Fermi level in the static crystal's bands, which is crude at 10²¹ per cm³. Phonon drag and polarons are left out, and whether the crystal can be so doped or so heated isn't calculated.", "The remaining notes are on the crystal's structure and ground state.", "The gap of a halide in r²SCAN is typically 25 to 35% too narrow, by our tests."], "caution": "Some of these results are doubtful; see the notes after them.", "structure": {"cell": {"a": 11.579, "b": 8.097, "c": 8.505, "beta": 126.75}, "sites": [["Ba", "4e", 0, 0.1492, 0.25], ["Ge", "8f", 0.1665, 0.3982, 0.7481], ["F", "8f", 0.1075, 0.3884, 0.1582], ["F", "8f", 0.141, 0.031, 0.0837], ["F", "8f", 0.1976, 0.3661, 0.5592]], "relaxed_in": "r²SCAN", "starting_structure": "a calculated one from the Alexandria database"}, "values": {"net_doping_per_cm3": [1e+18, 1e+19, 1e+20, 1e+21], "seebeck_coefficient_microvolt_per_K": {"300 K": [-715, -517, -319, -127], "600 K": [-767, -569, -370, -171], "900 K": [-793, -595, -396, -196]}, "seebeck_coefficient_with_scattering_by_density_of_states_microvolt_per_K": {"300 K": [-684, -486, -293, -132], "600 K": [-770, -572, -375, -182], "900 K": [-800, -601, -403, -204]}, "seebeck_coefficient_by_axis_microvolt_per_K": {"best conducting": {"300 K": [-714, -515, -318, -126], "600 K": [-762, -564, -365, -164], "900 K": [-783, -584, -386, -184]}, "second": {"300 K": [-710, -512, -315, -125], "600 K": [-769, -571, -373, -175], "900 K": [-798, -599, -401, -202]}, "third": {"300 K": [-727, -529, -331, -132], "600 K": [-776, -578, -379, -180], "900 K": [-808, -610, -411, -213]}}, "conductivity_over_relaxation_time_1e18_per_ohm_m_s": {"300 K": [0.012, 0.12, 1.2, 11], "600 K": [0.0098, 0.098, 0.97, 9.0], "900 K": [0.0085, 0.085, 0.85, 8.0]}, "conductivity_over_relaxation_time_by_axis_1e18_per_ohm_m_s": {"best conducting": {"300 K": [0.018, 0.18, 1.7, 15], "600 K": [0.014, 0.14, 1.4, 13], "900 K": [0.012, 0.12, 1.2, 11]}, "second": {"300 K": [0.012, 0.12, 1.2, 10], "600 K": [0.0098, 0.097, 0.97, 9.0], "900 K": [0.0086, 0.086, 0.86, 8.2]}, "third": {"300 K": [0.0066, 0.066, 0.66, 6.1], "600 K": [0.0057, 0.057, 0.57, 5.4], "900 K": [0.0053, 0.053, 0.52, 5.0]}}, "fermi_level_above_the_conduction_band_bottom_eV": {"300 K": [-0.16, -0.1, -0.04, 0.04], "600 K": [-0.36, -0.24, -0.12, 0.01], "900 K": [-0.58, -0.4, -0.22, -0.02]}, "conductivity_mass_in_electron_masses": {"300 K": [2.3, 2.3, 2.3, 2.7], "600 K": [2.9, 2.9, 2.9, 3.1], "900 K": [3.3, 3.3, 3.3, 3.5]}, "seebeck_mass_in_electron_masses": {"300 K": [5.6, 5.6, 5.5, 4.8], "600 K": [4.2, 4.2, 4.1, 3.7], "900 K": [3.4, 3.4, 3.4, 3.1]}, "highest_power_factor_over_relaxation_time_1e10_W_per_m_K2_s": {"300 K": 19, "600 K": 27, "900 K": 31}, "doping_at_that_power_factor_per_cm3": {"300 K": 5e+20, "600 K": 8e+20, "900 K": 1e+21}, "seebeck_coefficient_at_that_power_factor_microvolt_per_K": {"300 K": -177, "600 K": -188, "900 K": -196}, "gap_of_these_bands_eV": 4.99}, "ground_state": {"method": "r²SCAN", "program": "dft", "energy_above_hull_meV_per_atom": 60, "magnetic_order": "none"}, "notes_on_the_results": {"notes": ["The bands have a gap of 4.99 eV, against a gap of 5.00 eV without spin–orbit coupling.", "Within 0.3 eV of their bottom, the conduction bands have minima at a point near k = (0.08, 0.58, 0.28) (4 valleys) and at a point near k = (1, 0.37, −0.5) (2 valleys, 0.08 eV higher). Here k is in the reciprocal axes of the conventional cell. Valleys with a barrier of under 15 meV between them count as one.", "The highest power factor is sought among the dopings of 10¹⁷ to 10²¹ per cm³ that give the coefficient the carriers' own sign, and leave the Fermi level within 0.5 eV of the gap. At 900 K it is still rising at one of those limits."]}, "run_times": {"this_property": ["r²SCAN+SOC single point with band energies, 3 runs (18 atoms, 32 k-points): from 25 s (bands at 19 k-points) to 2.3 min (bands at 216 k-points) on 16 vCPUs (Intel Xeon), summing to 3.8 min.", "BoltzTraP2, band interpolation and Boltzmann transport (18 atoms, 10 bands, 232 irreducible k-points): 4 s on 4 vCPUs (AMD EPYC).", "BoltzTraP2, band interpolation and search for valleys (18 atoms, 10 bands, 232 irreducible k-points): 3 s on 4 vCPUs (AMD EPYC).", "Together these used 61 vCPU-minutes."]}}